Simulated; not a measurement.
{"formula": "La5Pt", "space_group": "Cm", "property": "magnetic ground state among collinear orders", "method": {"name": "r²SCAN", "program": "dft", "known_error": "On metals with no moment on V to Ni or in an f shell in our tests, it told rightly whether a magnet has a net moment or is an antiferromagnet in 4 of 7, gave moments to 7 of 18 that have no magnetic order, and made weak magnets' moments several times too large. Its competing phases and elements may have used any of our builds. Put on one zero, their energies agreed within 0.13 meV per atom in nine of ten, but about one magnetic run in fifty ended in another state."}, "notes": ["The moments are spins alone, and a site's is that within a sphere whose radius is about 0.4 of its atom's shortest bond.", "A label such as La1 counts that element's sites, in the structure's order.", "The values with spin–orbit coupling rest on a further run, with no atom moved and the spins started along c. All the others leave it out.", "r²SCAN can give a metal moments that are too large, or that the real one lacks, and can choose the wrong order."], "caution": "Some of these results are doubtful; see the notes after them.", "values": {"magnetic_order": "ferrimagnetic", "kind_of_order_is_decided_in_this_method": true, "net_moment_μB_per_formula_unit": 0.19, "magnetisation_T": 0.01, "site_moments_μB": {"La1": -0.08, "La4": 0.05, "La5": 0.05}, "spin_polarisation_at_fermi_level_percent": -3, "with_spin_orbit": {"net_spin_moment_μB_per_formula_unit": 0.16}, "without_it_on_the_same_k_points": {"net_spin_moment_μB_per_formula_unit": 0.18}, "list_of_orders": [{"order": "weak moments", "energy_meV_per_magnetic_atom": 0}, {"order": "no moments", "energy_meV_per_magnetic_atom": 44}]}, "structure": {"cell": {"a": 12.641, "b": 3.835, "c": 9.036, "beta": 105.9}, "sites": [["La", "2a", 0, 0, 0], ["La", "2a", 0.0625, 0, 0.4294], ["La", "2a", 0.2987, 0, 0.187], ["La", "2a", 0.3716, 0, 0.6355], ["La", "2a", 0.6828, 0, 0.8013], ["Pt", "2a", 0.7406, 0, 0.4062]], "relaxed_in": "r²SCAN", "starting_structure": "a calculated one from the Alexandria database"}, "ground_state": {"method": "r²SCAN", "program": "dft", "energy_above_hull_meV_per_atom": 79}, "notes_on_the_results": {"notes": ["By their coarse meshes of k-points, the list's energies can be several meV off.", "The polarisation is averaged over about 0.1 eV, and is negative since it favours the minority spin.", "In a separate calculation of its elastic constants at 0 K, a strain lowered the structure's energy, so it came out mechanically unstable. These values are for it undistorted.", "Spins are parallel out to 3.69 Å, and opposed in all of the La1–La4 pairs at 3.77 Å and in none of the La4–La5 pairs at 3.81 Å.", "This is the lowest state found from 11 collinear starts. The list's distances and energies, per magnetic atom, are from rougher runs with fewer k-points, on the structure relaxed from parallel spins. With the two compared states relaxed and with the full k-points, the best other state whose large spins aren't parallel, which has no moments, lies 15.9 meV per magnetic atom higher. The atoms that count as magnetic here are 3/5 of the La."]}}